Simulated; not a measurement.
{"formula": "Ni3RhGa4", "space_group": "I4/mmm", "property": "orbital make-up of the electronic states", "method": {"name": "r²SCAN, with Löwdin's projections of the states", "program": "our DFT code", "known_error": "In our tests on 61 crystals, our DFT code and VASP agreed within 0.05 eV on a centre and 1 point on a share nine times in ten, but another choice of orbitals often changes a share by 10 to 60% of itself, and typically moves a centre by 0.1 eV, or by 0.3 for an early metal's d and 0.7 for a metal's p."}, "notes": ["Our DFT code projects the states on free atoms' orbitals, made orthogonal by Löwdin's method, and our own script averages over energy, so counts and shares are approximate.", "A shell's centre is the mean energy of the middle 80% of its filled states, over all its element's atoms, and its marks are the means around their 10% and 90% points. Its count includes its share of the bonds, so a formally empty shell has one too.", "Energies are from the Fermi level, and states are counted down to −12 eV, or −17 for Ga 4s and Ga 4p. A shell may have gaps between its marks, so its centre is a mean and needn't be a level. Weight in a distant band can pull a mark far out, and the centre too.", "Densities of states are of both spins, and are converged to about 5%, except beside narrow peaks and in dips. Those at the Fermi level are averaged over about 0.1 eV, so beside a steep edge they take in its tail.", "The rest of the states lies in shells that aren't named, such as most elements' outer s, or in no orbital, as between the atoms. Most metals' empty p shells aren't projected on, so their neighbours' counts and shares take in part of that weight."], "caution": "The crystal's structure or ground state is in some doubt; see the notes after the results.", "structure": {"cell": {"a": 4.002, "c": 12.409}, "sites": [["Ni", "2a", 0, 0, 0], ["Ni", "4e", 0, 0, 0.2554], ["Rh", "2b", 0, 0, 0.5], ["Ga", "8g", 0, 0.5, 0.1297]], "relaxed_in": "r²SCAN", "starting_structure": "a calculated one from the Alexandria database"}, "values": {"filled_shells": {"Ni 3d": {"electrons_per_atom": 8.9, "centre_eV": -2.18, "lower_mark_eV": -3.9, "upper_mark_eV": -1.0}, "Rh 4d": {"electrons_per_atom": 8.4, "centre_eV": -3.2, "lower_mark_eV": -5.7, "upper_mark_eV": -1.3}, "Ga 4s": {"electrons_per_atom": 1.0, "centre_eV": -7.98, "lower_mark_eV": -10.9, "upper_mark_eV": -4.4}, "Ga 4p": {"electrons_per_atom": 2.3, "centre_eV": -4.79, "lower_mark_eV": -9.3, "upper_mark_eV": -1.4}}, "states_at_the_fermi_level_per_eV_per_atom": 0.46, "mean_states_per_eV_per_atom_in_ranges_from_the_fermi_level": {"−1.5 to 0 eV": 0.56, "−0.3 to 0 eV": 0.52, "0 to 0.3 eV": 0.43, "0 to 1.5 eV": 0.31}, "shares_at_the_fermi_level_percent": {"Ni 3d": 49, "Ga 4p": 25, "Rh 4d": 15, "Ga 4s": 5, "the rest": 6}, "states_at_the_fermi_level_per_eV_per_atom_of_its_element": {"Ni 3d": 0.6, "Rh 4d": 0.56, "Ga 4s": 0.046, "Ga 4p": 0.23}}, "ground_state": {"method": "r²SCAN", "program": "our DFT code", "energy_above_hull_meV_per_atom": 60, "magnetic_order": "antiferromagnetic", "kind_of_order_is_decided_in_this_method": false}, "notes_on_the_results": {"notes": ["Within 1.5 eV of the Fermi level the density of states, per eV and atom and averaged over about 0.1 eV, is highest (1.55) at the lower end of that range. Within 1.5 eV of the Fermi level it is lowest (0.21) at +1.45 eV.", "The remaining notes are on the crystal's structure and ground state.", "The magnetic order is undecided, since the lowest states are too close to rank with confidence. Only some starts reach its moments, and DFT often gives such a metal moments that the real one lacks, so this one's may not be real."]}, "run_times": {"this_property": ["Our DFT code, r²SCAN single point with density of states (16 atoms, 243 k-points, 1,536-point k-mesh for the density of states, spin-polarised): 63 s on 16 vCPUs (Intel Xeon)."]}}